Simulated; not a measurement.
{"formula": "Cs3Ce2YSe6", "space_group": "C2/m", "property": "electric field gradients and quadrupole couplings", "method": {"name": "r²SCAN+rVV10", "program": "dft", "known_error": "In our tests on 74 crystals, none a known magnet or with a U, 83 quadrupole couplings lay typically 10% from the measured ones, but small ones can be far off, and in four salts with nearly degenerate d orbitals Fe's Mössbauer splittings were mostly 1.6 to 3 times too large."}, "notes": ["The gradients are for atoms at rest. Vzz is the tensor's principal value of largest size. A coupling is the size of eQVzz/h, for the isotope's tabulated quadrupole moment Q (Stone, IAEA, INDC(NDS)-0833, 2021). A site's number counts its element's sites in the structure's order.", "Spin–orbit coupling is left out, which can move the gradients at and beside Ce. In our tests it moved some heavy elements' by next to nothing, and Bi's in Bi₂Se₃ by over half.", "The gradients are those of the magnetic state, whose order, uneven filling of the orbitals or slight distortion can give a site a gradient or an asymmetry that the structure's symmetry forbids. Where it makes a site's atoms differ, the largest is given. An NQR line leaves out the hyperfine field of that order, which would split it.", "The remaining notes are on the crystal's structure and ground state.", "r²SCAN leaves the 4f electron of trivalent Ce at the Fermi level, which can make an insulator a metal. A partly filled 4f shell has several states in r²SCAN, and a calculation can end in one that is up to 0.1 eV per atom above the lowest.", "r²SCAN+rVV10 can choose the wrong magnetic order, or give one to a crystal that really has none."], "caution": "The crystal's structure or ground state is in some doubt; see the notes after the results.", "structure": {"cell": {"a": 7.526, "b": 13.034, "c": 8.682, "beta": 106.8}, "sites": [["Cs", "2a", 0, 0, 0], ["Cs", "4g", 0, 0.3313, 0], ["Ce", "4h", 0, 0.1665, 0.5], ["Y", "2d", 0, 0.5, 0.5], ["Se", "4i", 0.2395, 0, 0.6905], ["Se", "8j", 0.2252, 0.338, 0.6894]], "relaxed_in": "r²SCAN+rVV10", "starting_structure": "a calculated one from the Alexandria database"}, "values": {"sites": {"Cs1": {"Vzz_1e21_V_per_m2": -13.3, "asymmetry": 0.0, "Vzz_axis": "at 42° to its shortest bond (to Se)", "isotope": "133Cs", "quadrupole_coupling_size_MHz": 1.1, "highest_NQR_line_MHz": 0.236}, "Cs2": {"Vzz_1e21_V_per_m2": -13.2, "asymmetry": 0.01, "Vzz_axis": "at 42° to its shortest bond (to Se)", "isotope": "133Cs", "quadrupole_coupling_size_MHz": 1.09, "highest_NQR_line_MHz": 0.234}, "Ce": {"Vzz_1e21_V_per_m2": null}, "Y": {"Vzz_1e21_V_per_m2": 1.39, "asymmetry": 0.1}, "Se1": {"Vzz_1e21_V_per_m2": 1.94, "asymmetry": 0.32}, "Se2": {"Vzz_1e21_V_per_m2": 1.91, "asymmetry": 0.26}}}, "ground_state": {"method": "r²SCAN+rVV10", "program": "dft", "energy_above_hull_meV_per_atom": 3, "magnetic_order": "antiferromagnetic", "kind_of_order_is_decided_in_this_method": false}, "notes_on_the_results": {"notes": ["In 10²¹ V/m², Vzz comes out as +3.98 (asymmetry 0.03) at Ce. That isn't given as a value, since the f shell may be partly filled, and this calculation can't be relied on for which of its orbitals are filled.", "The remaining notes are on the crystal's structure and ground state.", "The magnetic order is undecided, since the lowest states are too close to rank with confidence.", "The gap depends on the order: in r²SCAN+rVV10 and on the same k-points, another state, with a net moment of 2.0 μB per formula unit, has a gap that is 0.09 eV narrower.", "Beside the open 4f shell of trivalent Ce, the gap in r²SCAN+rVV10 usually opens at the 4f levels, and one of this size was typically a third of HSE06's in our tests."]}, "run_times": {"this_property": ["r²SCAN+rVV10 single point with electric field gradients (12 atoms, 100 k-points, spin-polarised): 1.9 min on 16 vCPUs (Intel Xeon)."]}}